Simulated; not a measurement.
{"formula": "CaGeTe2", "space_group": "Pm", "property": "refractive index and optical absorption", "method": {"name": "r²SCAN+rVV10 by independent particles, moved to HSE06's gap, without excitons, local fields, phonons or spin–orbit coupling", "program": "dft", "known_error": "In our tests on 54 crystals with direct gaps over 1.2 eV, it missed the refractive index measured below the gap by 3% on average, while Abbe numbers were about a quarter too high, and absorption near the edge was often only half the measured."}, "notes": ["If p, d or f levels of Te form a band edge, spin–orbit coupling mixes them, which can shrink the spread between polarisations.", "The onsets share the error of HSE06's gap. In our tests on 150 semiconductors to which it gave 1 to 4 eV, HSE06 missed the measured gap by 0.3 eV on average, and was up to about 1 eV too narrow in ionic ones.", "Coordinates of k are in the reciprocal axes of the conventional cell.", "The remaining notes are on the crystal's structure and ground state.", "Without spin–orbit coupling, a narrow gap in r²SCAN+rVV10 of a compound of Sb, Te, Hg or Tl can be too wide as well as too narrow."], "caution": "Some of these results are doubtful; see the notes after them.", "structure": {"cell": {"a": 4.486, "b": 4.326, "c": 6.294, "beta": 92.11}, "sites": [["Ca", "1a", 0, 0, 0], ["Ge", "1b", 0.4257, 0.5, 0.5452], ["Te", "1a", 0.0147, 0, 0.5034], ["Te", "1b", 0.4964, 0.5, 0.988]], "relaxed_in": "r²SCAN+rVV10", "starting_structure": "a calculated one from the Alexandria database"}, "values": {"refractive_index_at_long_wavelengths": 3.54, "electronic_permittivity": 12.6, "refractive_index_at_589_nm": 4.26, "refractive_index_at_589_nm_by_polarisation": {"along b": 4.52, "at 42° from c": 4.0, "at 44° from a": 4.42}, "birefringence_at_long_wavelengths": 0.613, "birefringence_at_589_nm": 0.521, "abbe_number": null, "onset_of_direct_absorption_at_1_per_μm_eV": 1.39, "onset_above_band_gap_eV": 0.07, "onset_of_direct_absorption_at_10_per_μm_eV": 1.52, "direct_absorption_at_589_nm_per_μm": 33, "efficiency_of_an_ideal_solar_cell_0.5_μm_thick_by_direct_absorption_percent": 31.4}, "ground_state": {"method": "r²SCAN+rVV10", "program": "dft", "energy_above_hull_meV_per_atom": 47, "magnetic_order": "none"}, "notes_on_the_results": {"notes": ["Every transition is moved up by 0.21 eV, which makes the least direct gap 1.39 eV, as in HSE06. The band gap in HSE06 is 1.32 eV, and without phonons nothing is absorbed between the two.", "The transition across r²SCAN+rVV10's least direct gap, at a point near k = (0.48, 0.04, 0.43), is allowed: its Kane energy 2|p|²/m is 3.77 eV, as a mean over polarisations.", "Some polarisation reaches 1 per μm at 1.39 eV, and at 1.57 eV all of them do, a spread of 0.19 eV. The first polarisation lies along b and the last perpendicular to the ab plane, 90° apart.", "Up to 8 eV, the mean ε₂, smoothed, has peaks of 18 at 2.7 eV and 12 at 4.7 eV.", "Light of 589 nm lies above the direct gap, so the index there is the real part of a complex one, which we haven't tested and which can change fast with the wavelength. The mean index doesn't rise from 656 nm to 486, where it is 4.38 and 4.05, so it has no Abbe number.", "Sunlight (AM1.5G) offers 35.4 mA/cm² above the band gap of 1.32 eV, of which a film 500 nm thick on a mirror, with no reflection at its front, absorbs 33.4 by direct transitions. With only the radiative loss of a perfect absorber with that gap, a film's efficiency would be 31.4%.", "Spin–orbit coupling, which is left out, narrows the least direct gap by 0.20 eV, and may move the onsets by as much."]}, "run_times": {"this_property": ["HSE06 single point with band energies (4 atoms, 144 k-points, bands at 3 k-points): 18 s on 16 vCPUs (AMD EPYC).", "r²SCAN+rVV10 single point with independent-particle optics, 2 runs (4 atoms, 150 k-points): 18 s (1 k-point for the optics, 13 empty bands) and 9.8 min (28 empty bands) on 4 vCPUs (AMD EPYC).", "Together these used 45 vCPU-minutes."]}}